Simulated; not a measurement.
{"formula": "Rb3Al2(PO4)3", "space_group": "Cmc2_1", "property": "lattice thermal conductivity", "of": {"temperature_K": 600}, "method": {"name": "the phonons' Boltzmann equation with three-phonon, four-phonon and isotope scattering, and wave-like tunnelling between branches, on forces from r²SCAN", "program": "The DFT code, phono3py 4.13 and FourPhonon 1.3, with our own scripts for the force constants", "known_error": "In our tests near 300 K, some in PBEsol, crystals that were too anharmonic for this method or had imaginary modes came out at 0.3 to 4 times the measured value."}, "notes": ["An element's sites are numbered in the order in which the structure lists them.", "Wavevectors q are in the reciprocal axes of the conventional cell.", "The remaining notes are on the crystal's structure and ground state.", "A real form can lie above another if it is made at high pressure or temperature. DFT can also misrank two forms, as r²SCAN puts rutile above anatase, and hcp Co above bcc.", "The gap in r²SCAN is typically 20 to 30% too narrow, by our tests."], "caution": "Some of these results are doubtful; see the notes after them.", "structure": {"cell": {"a": 17.154, "b": 8.56, "c": 8.904}, "sites": [["Rb", "4a", 0, 0.1457, 0], ["Rb", "8b", 0.1137, 0.4482, 0.307], ["Al", "8b", 0.1675, 0.1565, 0.6539], ["P", "4a", 0, 0.2704, 0.5912], ["P", "8b", 0.2053, 0.1687, 0.9912], ["O", "4a", 0, 0.1938, 0.4387], ["O", "4a", 0, 0.4468, 0.5887], ["O", "8b", 0.0713, 0.2108, 0.6893], ["O", "8b", 0.1541, 0.3068, 0.0186], ["O", "8b", 0.1688, 0.0195, 0.059], ["O", "8b", 0.2111, 0.3115, 0.5561], ["O", "8b", 0.2181, 0.1332, 0.8221]], "relaxed_in": "r²SCAN", "starting_structure": "a measured one from the Crystallography Open Database"}, "values": {"conductivity_W_per_m_K": null}, "ground_state": {"method": "r²SCAN", "program": "dft", "energy_above_hull_meV_per_atom": 6, "magnetic_order": "none"}, "notes_on_the_results": {"notes": ["The conductivity isn't settled, since at 600 K the calculated widths of its phonons are on average 48.8% of their frequencies, counting none as over 100%, and we trust this perturbation theory only up to 8%. Without four-phonon scattering, whose calculated rates are unsure once they are so high, the mean width would be 23.7%. The fitted force constants give no imaginary phonon.", "The solution itself came to 1.24 W/(m K), as a mean over directions. That and the figures below may be far off, and count as no values. In our tests, crystals that were too anharmonic mostly came out at 0.4 to 0.9 times their measured conductivities, but CuI at 4 times. The force constants were fitted to the forces in 70 randomly displaced supercells, with Born charges found by perturbation theory with r²SCAN.", "By direction, the solution came to 1.11 W/(m K) along a, 1.27 along b and 1.33 along c.", "The heat capacity is 2.20 MJ/(m³ K). In displacements as large as classical thermal motion's, the cubic forces are 19% of the harmonic ones. The strongest bonds set that figure, which says little of a loosely held atom. Over all the modes, most of which carry little heat, the phonons' widths are on average 48.8% of their frequencies, and would be 23.7% without four-phonon scattering. Four-phonon collisions make 40% of the scattering of those that carry the heat.", "Half of the heat is carried by phonons below 310 cm⁻¹, and nine tenths below 728, in a spectrum that reaches 1231 and whose widest gap runs from 749 to 939. Half is carried by free paths of over 0.20 nm, in modes that hold 5.2% of the heat capacity. Half is carried by phonons that are faster than 1.6 km/s, and half by those that live longer than 0.12 ps. These medians follow whichever modes still carry the heat, so more scattering can raise them.", "By frequency, in steps of 200 cm⁻¹ from zero, the shares of the heat are 20, 41, 14, 15, 3 and 4%, with 1% above 1200. By branch, counted from the lowest at each wavevector, the first 6 carry 3, 5, 1, 1, 0 and 1%, and the other 114 together 89%.", "These are the 8 modes with the largest shares of the heat on this mesh of 150 wavevectors, each with its number of equivalent wavevectors, its frequency, speed and lifetime, and their joint share: branch 2 at q = (0, 0, 1/5), ×2, 19 cm⁻¹, 2.5 km/s, 0.76 ps, 1.6%; branch 53 at q = (2/3, 2/5, 1/5), ×8, 296 cm⁻¹, 3.4 km/s, 0.12 ps, 1.0%; branch 52 at q = (2/3, 2/5, 1/5), ×8, 258 cm⁻¹, 2.6 km/s, 0.18 ps, 1.0%; branch 52 at q = (1/3, 2/5, 1/5), ×8, 263 cm⁻¹, 2.9 km/s, 0.13 ps, 0.8%; branch 53 at q = (2/3, 1/5, 1/5), ×8, 288 cm⁻¹, 3.8 km/s, 0.08 ps, 0.8%; branch 54 at q = (1/3, 0, 1/5), ×4, 310 cm⁻¹, 3.6 km/s, 0.17 ps, 0.8%; branch 53 at q = (1/3, 2/5, 1/5), ×8, 304 cm⁻¹, 2.8 km/s, 0.13 ps, 0.7%; branch 54 at q = (1, 1/5, 2/5), ×4, 303 cm⁻¹, 3.5 km/s, 0.16 ps, 0.7%. The modes nearest Γ also stand for the longer waves that the mesh misses, so their shares, and those of the lowest frequencies, depend on the mesh. The four-phonon rates are sampled at random, so the lifetime and share of a mode that is scattered mostly that way can be far off.", "It would be 8% higher without four-phonon scattering, the same with one isotope of each element, and the same by relaxation times, which treat every collision as resisting the flow. Tunnelling between modes gives 96% of it, or 1.2 W/(m K), which is left out of the shares of the heat above. In grains of 100 nm, whose walls scatter every phonon, it is 1.24 W/(m K), or 100% as much. That includes 1.2 W/(m K) of tunnelling, which was calculated again with the walls' scattering added to the modes' widths. Of the heat in those grains, tunnelling aside, half is carried below 310 cm⁻¹ and nine tenths below 729, and the lowest three branches carry 9%. With tunnelling, the conductivity within such a grain is 1.11 W/(m K) along a, 1.27 along b and 1.33 along c. Tunnelling isn't calculated again for the mean values without four-phonon scattering and with one isotope of each element, but is held at 1.2 W/(m K).", "By the fitted force constants, the lowest optical mode at Γ is 12 cm⁻¹, with 94% of its kinetic energy on O (39% on O7 and 31% on O5); and the lowest mode of the waves that double the cell, at the zone-boundary point q = (1, 0, 0), is 1 cm⁻¹, with 92% of its kinetic energy on O (40% on O7 and 26% on O5). Under 40 cm⁻¹ the fit can be off by tens of cm⁻¹, and can hide a weak instability. A mode can be low because its atoms are heavy, so these shares needn't show which atom is held most loosely.", "At 600 K its phonons are strongly damped. Heat then also shifts their frequencies, which is left out, and can change the value by a third or more. The widths and the four-phonon share may be too high, and the conductivity too low, since the crystal has stiff bonds, with phonons up to 1231 cm⁻¹, and where such bonds swing, as in a molecular ion, this method can overstate four-phonon scattering.", "In its harmonic spectrum, by frozen waves, a mode at Γ or on the zone's boundary is too soft, beside the calculation's noise, to be sure of its frequency or that it's real.", "The remaining notes are on the crystal's structure and ground state.", "The crystal lies 6 meV per atom above another structure of this formula, one built by analogy with a form of Tl₃Al₂P₃O₁₂, in space group Pnma."]}, "run_times": {"this_property": ["Drawing of randomly displaced supercells: 4 s on 4 vCPUs (AMD EPYC).", "r²SCAN single point, 74 runs: from 6 s (120 atoms, 2 k-points) to 89 s (200 atoms, 4 k-points) on 16 vCPUs, summing to 24 min.", "r²SCAN DFPT permittivity and Born charges with their ground state (40 atoms, 3×3×3 k-mesh, further k-points of its own for the field's response): 36 s on 16 vCPUs (AMD EPYC).", "phono3py and FourPhonon, phonon Boltzmann transport with three-phonon scattering and randomly sampled four-phonon processes, after a fit of force constants to given forces (40 atoms, 150 three-phonon q-points): 14 min on 16 vCPUs (Intel Xeon).", "Together these used 10 vCPU-hours."]}}